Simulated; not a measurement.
{"formula": "MnGeSe3", "space_group": "P2_1/m", "property": "magnetic ground state among collinear orders", "method": {"name": "r²SCAN+rVV10", "program": "dft", "known_error": "On metals of V to Ni other than oxides and halides in our tests, it told rightly whether a magnet has a net moment or is an antiferromagnet in 82 of 96, made strong magnets' net moments 14% too large on average, and gave moments to 13 of 22 that have no magnetic order."}, "notes": ["The moments are spins alone, and a site's is that within a sphere whose radius is about 0.4 of its atom's shortest bond.", "A label such as Se1 counts that element's sites, in the structure's order.", "The polarisation is averaged over about 0.1 eV.", "Moments that are too large can reverse the polarisation's sign, as they do in iron.", "In our tests, without rVV10, r²SCAN made most magnetic metals' net moments too large, a few by over half. A weak moment can be several times too large, and even a large one may not be real.", "Without a U, r²SCAN+rVV10 can turn an insulating sulfide or selenide with moments into a metal, as r²SCAN did GaV₄S₈ in our tests, though most such metals had no gap in HSE06 either."], "caution": "Some of these results are doubtful; see the notes after them.", "structure": {"cell": {"a": 6.471, "b": 3.654, "c": 9.212, "beta": 89.86}, "sites": [["Mn", "2e", 0.0769, 0.25, 0.3264], ["Ge", "2e", 0.4249, 0.25, 0.6978], ["Se", "2e", 0.0822, 0.25, 0.8247], ["Se", "2e", 0.3979, 0.25, 0.1651], ["Se", "2e", 0.772, 0.25, 0.5097]], "relaxed_in": "r²SCAN+rVV10", "starting_structure": "a calculated one from the Alexandria database"}, "values": {"magnetic_order": "ferromagnetic", "kind_of_order_is_decided_in_this_method": true, "net_moment_μB_per_formula_unit": 3.34, "magnetisation_T": 0.36, "site_moments_μB": {"Mn": 3.64, "Ge": -0.03, "Se1": -0.13, "Se2": -0.09, "Se3": -0.14}, "spin_polarisation_at_fermi_level_percent": 56, "list_of_orders": [{"order": "parallel spins", "energy_meV_per_magnetic_atom": 0}, {"order": "spins opposed in none of the Mn–Mn pairs at 3.65 Å, none at 3.81 Å, all at 6.36 Å and none at 6.47 Å", "energy_meV_per_magnetic_atom": 9.5}, {"order": "spins opposed in none of the Mn–Mn pairs at 3.65 Å, none at 3.81 Å, all at 6.36 Å and all at 6.47 Å", "energy_meV_per_magnetic_atom": 12.1}, {"order": "spins opposed in none of the Mn–Mn pairs at 3.65 Å, none at 3.81 Å, none at 6.36 Å and all at 6.47 Å", "energy_meV_per_magnetic_atom": 15.7}, {"order": "spins opposed in all of the Mn–Mn pairs at 3.65 Å, half at 3.81 Å, half at 6.36 Å and none at 6.47 Å", "energy_meV_per_magnetic_atom": 25}]}, "ground_state": {"method": "r²SCAN+rVV10", "program": "dft", "energy_above_hull_meV_per_atom": 63}, "notes_on_the_results": {"notes": ["By their coarse meshes of k-points, the list's energies can be several meV off.", "This is the lowest state found from 11 collinear starts. The list's distances and energies, per Mn, are from rougher runs with fewer k-points, on the structure relaxed from parallel spins. With the two compared states relaxed and with the full k-points, the best other state lies 6.0 meV per Mn higher. The list leaves out further states, from +23 up."]}}